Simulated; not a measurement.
{"formula": "K3ScV2O8", "space_group": "P-3m1", "property": "refractive index and optical absorption", "method": {"name": "r²SCAN by independent particles, moved to HSE06's gap, without excitons, local fields, phonons or spin–orbit coupling", "program": "dft", "known_error": "In our tests on 54 crystals with direct gaps over 1.2 eV, it missed the refractive index measured below the gap by 3% on average, while Abbe numbers were about a quarter too high, and absorption near the edge was often only half the measured."}, "notes": ["The onsets share the error of HSE06's gap. In our tests on 35 oxides of early transition metals to which it gave over 4 eV, HSE06's gap was always wider than the measured one, mostly an edge of absorption, by 1.0 eV on average.", "The remaining notes are on the crystal's structure and ground state.", "In a chromate or an alkali metal's vanadate, the gap in r²SCAN can be too wide, as four were by 15 to 23% in our tests."], "values": {"refractive_index_at_long_wavelengths": 1.87, "electronic_permittivity": 3.5, "refractive_index_at_589_nm": 1.92, "refractive_index_at_589_nm_by_polarisation": {"across c": 1.89, "along c": 1.96}, "birefringence_at_long_wavelengths": 0.066, "birefringence_at_589_nm": 0.069, "abbe_number": 27, "onset_of_direct_absorption_at_1_per_μm_eV": 4.83, "onset_above_band_gap_eV": 0.12, "onset_of_direct_absorption_at_10_per_μm_eV": 5.18, "direct_absorption_at_589_nm_per_μm": 0, "efficiency_of_an_ideal_solar_cell_0.5_μm_thick_by_direct_absorption_percent": 0.0}, "structure": {"cell": {"a": 5.755, "c": 7.422}, "sites": [["K", "1a", 0, 0, 0], ["K", "2d", "1/3", "2/3", 0.317], ["Sc", "1b", 0, 0, 0.5], ["V", "2d", "1/3", "2/3", 0.7502], ["O", "2d", "1/3", "2/3", 0.9718], ["O", "6i", 0.1704, 0.8296, 0.6681]], "relaxed_in": "r²SCAN", "starting_structure": "a measured one from the Crystallography Open Database"}, "ground_state": {"method": "r²SCAN", "program": "dft", "energy_above_hull_meV_per_atom": 0, "magnetic_order": "none"}, "notes_on_the_results": {"notes": ["Every transition is moved up by 1.16 eV, which makes the least direct gap 4.80 eV, as in HSE06. The band gap in HSE06 is 4.71 eV, and without phonons nothing is absorbed between the two.", "The transition across r²SCAN's least direct gap, at Γ, is forbidden or nearly so: its Kane energy 2|p|²/m is under 0.01 eV. The first transition at that point whose mean Kane energy is 1 eV or more lies 0.09 eV higher.", "The polarisations' onsets lie close together: their spread, from where one reaches 1 per μm to where all do, is 0.01 eV.", "Up to 12 eV, the mean ε₂, smoothed, has 5 peaks, of which the lowest in energy and the most prominent are 4.2 at 5.5 eV, 5.4 at 6.6 eV, 3.8 at 8.1 eV and 4.1 at 9.3 eV."]}, "run_times": {"this_property": ["HSE06 single point with band energies (14 atoms, 36 k-points, bands at 3 k-points): 18 s on 16 vCPUs (AMD EPYC).", "r²SCAN single point with independent-particle optics, 2 runs (14 atoms, 100 k-points): 14 s (1 k-point for the optics, 41 empty bands) and 7.5 min (60 empty bands) on 4 vCPUs (AMD EPYC).", "Together these used 36 vCPU-minutes."]}}